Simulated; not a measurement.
{"formula": "AgMgGaSe3", "space_group": "Cm", "property": "point defect", "of": {"defect": "Ag vacancy"}, "method": {"name": "r²SCAN+rVV10 supercell at one k-point, searched from several starting structures in PBEsol, corrected for its size, and set against HSE06's band edges", "program": "VASP 6.6.1, with our DFT code for the band edges and the permittivity, and pydefect 0.10.1 for the correction", "known_error": "This sort of defect wasn't checked systematically, but donors' levels deeper than 0.1 eV were 0.4 eV from measured ones on average, and anion vacancies' 0.6 eV, and localised holes were up to 0.8 eV too deep; formation energies were 0.5 eV off for Schottky and Frenkel pairs, nearly all in halides, and a like calculation of neutral oxygen vacancies was 0.8 eV off."}, "notes": ["Charges from +1 to −1 were calculated, in a supercell of 48 atoms whose images lie 10.1 Å apart. There, at one mean-value k-point, away from Γ, VASP relaxed seven defect structures with PBEsol, and then, with r²SCAN+rVV10, the best at each charge that the defect held. A relaxation stops, often at its first step in the second functional, once it is predicted to gain under 4 meV more in the first or 8 meV in the second, and that gain is counted. One that runs out of steps may have up to 50 meV left. The size correction (after Kumagai and Oba) uses a static permittivity of 8.3 to 9.9 by axis.", "The remaining notes are on the crystal's structure and ground state.", "r²SCAN+rVV10 puts Cu's and Ag's filled d levels too high, so such a compound's gap is typically 0.6 to 1.1 eV too narrow, and can close."], "caution": "Some of these results are doubtful; see the notes after them.", "values": {"host_band_gap_eV": 1.3, "stable_charges": [0, -1], "further_charges_may_be_stable": true, "transition_levels": [{"charges": "0/-1", "above_valence_band_eV": 0.21, "below_conduction_band_eV": 1.08}], "formation_energy_with_fermi_level_at_valence_band_top_eV": {"+1": 1.23, "0": 0.63, "-1": 0.84}, "formation_energy_with_fermi_level_in_mid_gap_eV": 0.19, "growth_for_these_energies": {"favours_the_defect": "most", "chemical_potentials_from_elements_at_0_K_eV": {"Ag": -0.26}, "in_equilibrium_with": ["the phases into which the crystal would decompose, in its place", "solid MgSe from the Materials Project", "solid AgGaSe₂ from the Materials Project", "solid MgSe₂ from the Materials Project", "solid MgGa₂Se₄ (structure by analogy)"]}, "opposite_growth": {"chemical_potentials_from_elements_at_0_K_eV": {"Ag": 0.0}, "in_equilibrium_with": ["the phases into which the crystal would decompose, in its place", "elemental Ag"], "adds_to_formation_energy_eV": 0.26}, "unpaired_electrons": {"0": 1, "-1": 0}}, "structure": {"cell": {"a": 13.7, "b": 4.051, "c": 6.013, "beta": 115.65}, "sites": [["Ag", "2a", 0, 0, 0], ["Mg", "2a", 0.3271, 0, 0.3167], ["Ga", "2a", 0.6588, 0, 0.6695], ["Se", "2a", 0.1665, 0, 0.4377], ["Se", "2a", 0.4977, 0, 0.7179], ["Se", "2a", 0.8182, 0, 0.0538]], "relaxed_in": "r²SCAN+rVV10", "starting_structure": "a calculated one, made by putting other elements into a structure from the Materials Project or the Crystallography Open Database and relaxing it with the learned potential PET-OMat"}, "ground_state": {"method": "r²SCAN+rVV10", "program": "our DFT code", "energy_above_hull_meV_per_atom": 37, "magnetic_order": "none"}, "notes_on_the_results": {"notes": ["Aligned by the mean electrostatic potential, HSE06's valence-band top lies 0.36 eV below r²SCAN+rVV10's, and its conduction-band bottom 0.22 eV above r²SCAN+rVV10's, whose gap is 0.71 eV with the supercell's settings. Unless it is said below, a deep level stays put while those edges move, so its depth changes by that edge's shift.", "At the level (0/−1) the hole is localised on and around one Se (one with 1 Ag, 1 Ga and 1 Mg neighbours), though it is at the point of spreading. Its energy is taken from the orbital that it empties, in the distorted cell with that orbital filled, since r²SCAN would spread it out, and moves with the valence-band top from r²SCAN to HSE06. In our tests holes that spread this far over their neighbours came out 0.2 to 0.3 eV too deep in a cell of the usual size. So this acceptor may really be shallow. It isn't known whether the defect can turn positive, since no starting structure put a second hole into the first one's distortion.", "At a charge of −1, its 4 nearest Se (at first 2.64 Å away) move about 0.2 Å inwards. At a charge of 0 the defect has the localised hole. 26% of its orbital is on one Se, with 25% on another Se and 23% in all on two Ag, up to 5.2 Å away. The first Se's bond to Ga, of 2.33 Å, lengthens by 0.05 Å, its bond to Mg, of 2.52 Å, lengthens by 0.05 Å, and its bond to Ag, of 2.60 Å, lengthens by 0.02 Å.", "At a charge of +1 it or the atoms near it can rearrange, but the best such structure that was found misses being stable by 0.61 eV where it comes nearest: its 4 nearest Se (at first 2.64 Å away) move by 0.2 to 0.6 Å inwards, and two Se have formed a bond of 2.44 Å.", "These energies put the crystal 37 meV per atom above its competing phases of other formulas, so it is taken as level with them, which narrows the chemical potentials' range or fixes them.", "The following capture's numbers are only for information, and aren't settled, since the carrier is loosely trapped, and in GaN such a one's emission came out 0.8 eV too low. At a charge of 0 the defect can capture an electron from the conduction-band bottom, which frees 1.08 eV. The atoms then move, by 2.1 amu^½ Å in mass-weighted distance, and give 0.20 eV to phonons, so the emission peaks at 0.88 eV. Of that relaxation, 0.09 eV is the correction for the cell's size, mostly for the ions' polarisation beyond it. The motion and its forces are only those within the cell. By the forces that set off that motion, the phonons' mean energy is 28 meV, and so the Huang–Rhys factor is 7.1. That makes the band 0.17 eV wide at half its height in the cold, and 0.25 eV at 300 K. The two states' parabolas cross 0.99 eV up, which is the classical barrier to capture without light. Any error in HSE06's gap passes into these energies.", "With the Fermi level less than 0.45 eV below the conduction-band bottom its energy is below zero, so it would form until it had pushed the Fermi level back."]}, "run_times": {"this_property": ["Our DFT code, r²SCAN single point, 2 runs (6 atoms): 11 s (64 k-points) and 38 s (243 k-points) on 4 vCPUs (Intel Xeon).", "Our DFT code, r²SCAN single point with band energies, 3 runs (6 atoms): from 9 s (135 k-points, bands at 4 k-points) to 66 s (144 k-points, bands at 283 k-points) on 4 vCPUs, summing to 85 s.", "Our DFT code, HSE06 single point with band energies (6 atoms, 135 k-points, bands at 2 k-points): 62 s on 16 vCPUs (AMD EPYC).", "Our DFT code, r²SCAN DFPT Γ-point phonons, permittivity and Born charges with their ground state (6 atoms, 144 k-points, further k-points of its own for the field's response): 1.7 min on 4 vCPUs (AMD EPYC 9R45).", "pydefect, finite-size charge corrections, 12 runs: 2 to 3 s each on 4 vCPUs (AMD EPYC), summing to 31 s.", "Its runs, timed or not, include those on the perfect crystal, and any on an element, but not those behind its hull of competing phases."]}}